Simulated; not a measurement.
{"film": "amorphous SrTiO₃", "guest": "Na", "method": "Plane-wave PAW DFT in our DFT code, at Γ, in fixed periodic cells with one added atom of the guest. Many starts were proposed by a learned potential, and r²SCAN found every structure here, with a cutoff of 330 eV, coarse grids and a held total spin. Energies are single points at those structures, with a free spin and the program's search for lower electronic states, in r²SCAN, r²SCAN+rVV10 and PBEsol at 570 eV, and in HSE06 and DD-PBE0 at 510 eV. (The cutoffs are smooth, and the program's warnings quote their upper ends, 10% higher.) Another method may prefer another site, spin or path than r²SCAN's. DD-PBE0 is PBE0 with 1/ε∞ of exact exchange, here 0.26. A full shell with a wide gap was tested for a magnetic state only in r²SCAN. There is no spin–orbit coupling, and no thermal or zero-point term. A cell's highest filled and lowest empty Kohn–Sham levels are given where they lie at the guest, shifted for its images, which can put them outside the gap.", "cells": "The film is modelled by 6 periodic cells, with no surface, which were chosen from 8 for a low energy and a wide gap. First the learned potential PET-MAD-S 1.6 quenched them from the melt at a median rate of about 60 K/ps, with springs to keep hot anions from pairing. r²SCAN, in an earlier build of our DFT code, then aged each by keeping whichever of over 100 local disturbances lowered it, and r²SCAN+rVV10 relaxed it to zero stress. This record uses 2 of them.", "check_against_measurements": "We found no measured energy of solution or charge level to check these against. Ten ions' bonds in silica, two silicate glasses and As₂Se₃ were a mean of 3.7% from those in X-ray absorption, and mostly too long, which missed our mark of 3%. The measured ions have compensating charges nearby, which these lack, and six are in a glass of another composition.", "known_errors": "Cells scatter by a median 0.14 eV, and in 10 trials another seed's first search moved the stablest energy by a mean of 0.15 eV (each about 6% of a typical one), and at worst by 0.65 eV. In cells four times as large, 9 energies at charge +1 moved by a mean of 0.02 eV (about 1%), 16 at +2 by 0.10 eV (2%), and 10 at higher charges by 0.25 eV (5%), and at worst by 0.53 eV. About a tenth of charged sites have a potential that is centred away from the guest, and can be further off. VASP's r²SCAN, at the same structures, differed from 21 energies of solution by a mean of 0.04 eV (1.5%). A search twice as hard found a site over 0.1 eV lower for 16 of 81 charges, and ended that much higher for 3. Real films have rarer and deeper sites, and other defects, than a few small cells do, and their density may differ.", "film_alone": {"atoms_in_a_cell": {"O": 63, "Sr": 21, "Ti": 21}, "density_g_per_cm3": 4.22, "r²SCAN_permittivity_at_Γ_as_a_median_of_three_cells": {"static": 15.32, "optical": 3.8}, "gap_at_Γ_eV": {"r²SCAN": 3.57, "r²SCAN+rVV10": 3.56, "PBEsol": 3.17, "HSE06": 4.8, "DD-PBE0": 5.67}}, "definitions": "An energy of solution is that of moving one atom from its own crystal (bcc Na, relaxed in each semilocal method on a dense mesh), or from the vacuum, to the lowest site found in a cell. Any electrons go to or from the middle of that method's gap. A real contact sets another Fermi level, and each eV higher adds the charge × 1 eV, so a negative energy needn't mean that the metal dissolves. A charge is the whole cell's, and needn't be the guest's oxidation state. Its images are corrected by Kumagai and Oba's scheme. Charges from 0 to +1 were tried. A learned potential relaxed over 100 starts in a cell, in its voids and its bonds, and at each charge r²SCAN relaxed the lowest few and some others. The guest replaces no atom, so a slow reaction with the film could end lower. A charge has values only if r²SCAN leaves no loose electron, hole or spin in the film in at least half of the cells, though the film's own bonds may take up or give a pair of electrons. A level under 0 or over the gap lies in a band. Two of the film's atoms count as bonded up to 0.33 Å over their covalent radii's sum, unless both are Si, Ge, B or P and they share two or more N, O or C neighbours. A bond is listed as broken or made only if their distance also changes by over 0.5 Å, and a metal's contacts with metals, Si or Ge aren't listed.", "stablest_charge_at_mid-gap": {"r²SCAN": "+1", "r²SCAN+rVV10": "+1", "PBEsol": "+1", "HSE06": "+1", "DD-PBE0": "+1"}, "its_mean_energy_of_solution_eV": {"from_its_crystal": {"r²SCAN": -1.9, "r²SCAN+rVV10": -2.02, "PBEsol": -1.6}, "from_the_free_atom": {"r²SCAN": -2.98, "r²SCAN+rVV10": -3.16, "PBEsol": -2.75, "HSE06": -2.77, "DD-PBE0": -2.8}}, "references'_moments_μB": {"the_free_atom": 1.0}, "methods_agree_on": {"the_sign_from_its_crystal": true, "the_sign_from_the_free_atom": true}, "by_charge": {"+1": {"mean_from_its_crystal_eV": {"r²SCAN": -1.9, "r²SCAN+rVV10": -2.02, "PBEsol": -1.6}, "mean_from_the_free_atom_eV": {"r²SCAN": -2.98, "r²SCAN+rVV10": -3.16, "PBEsol": -2.75, "HSE06": -2.77, "DD-PBE0": -2.8}, "r²SCAN_lowest_sites": {"cell 1": {"from_its_crystal_eV": -1.99, "charge_correction_in_that_eV": 0.06, "film's_bonds_changed": {"broken": {"Sr–O": 10, "Ti–O": 2}, "made": {"Sr–O": 9, "Ti–O": 2}}, "neighbours_Å": "O 2.40, O 2.47, O 2.49, O 2.49, O 2.51", "guest's_Bader_charge_e": 0.89, "cell's_moment_μB": 0, "atoms_within_3.6_Å_of_the_guest_xyz": "O 1.41 -1.27 -1.47; O -1.33 2.02 0.49; O -0.29 -2.24 1.05; O 1.71 0.51 1.74; O -1.20 -1.68 -1.43; Ti -2.07 -2.38 0.17; Sr 2.13 -2.45 0.58; O 2.42 1.46 -1.73; O -0.49 2.34 -2.31; Ti 2.91 -0.34 -1.83; Ti 0.17 -2.59 -2.30; Sr 2.22 2.71 0.34"}, "cell 2": {"from_its_crystal_eV": -1.81, "charge_correction_in_that_eV": 0.1, "film's_bonds_changed": "none", "neighbours_Å": "O 2.19, O 2.21, O 2.31, O 2.34, O 2.42", "guest's_Bader_charge_e": 0.86, "cell's_moment_μB": 0, "atoms_within_3.6_Å_of_the_guest_xyz": "O 0.49 1.89 -0.99; O 0.07 0.60 2.13; O -0.89 -1.17 -1.78; O 1.40 -1.56 1.04; O -2.31 -0.18 0.68; Ti 1.65 -0.32 2.34; Ti -2.66 -0.68 -1.20; Ti -1.73 -0.16 2.58; Sr 0.61 0.55 -3.05; Sr 0.18 -3.17 -0.56; O 2.06 -1.53 -2.05; O -2.71 0.92 -1.83; Sr -1.85 2.88 -0.61"}}}}, "charges_with_no_value": {"0": "In r²SCAN an electron lies in the film, away from the guest, in most or all of the cells."}, "run_times": ["the guest's starting places, by geometry alone, 2 runs: 21 to 22 s each on 4 vCPUs (Intel Xeon).", "relaxations with a learned potential, and not DFT, 8 runs (106 atoms): 5 to 20 s each on one shared H100.", "relaxations at each charge, in r²SCAN at the searches' cutoff, in our DFT code, 2 runs (106 atoms): 884 to 1,225 s each on 8 vCPUs (Intel Xeon).", "single points in r²SCAN, then r²SCAN+rVV10, then PBEsol, with the search for lower states, in our DFT code, 4 runs (105 to 106 atoms): 117 to 295 s each on 8 vCPUs (AMD EPYC, Intel Xeon).", "single points in HSE06, then DD-PBE0, with the search for lower states, in our DFT code, 2 runs (105 atoms): 17 to 21 s each on one H200.", "relaxations at each charge, in r²SCAN at the searches' cutoff, in our DFT code: 2 s on 4 vCPUs (AMD EPYC).", "single points in HSE06, then DD-PBE0, with the search for lower states, in our DFT code, 2 runs (106 atoms): 17 to 23 s each on one H100.", "relaxations of the film with the guest taken out, in r²SCAN at the searches' cutoff, in our DFT code, 2 runs (105 atoms): 50 to 98 s each on 4 vCPUs (AMD EPYC).", "single points in r²SCAN, with the search for lower states, in our DFT code (105 atoms): 74 s on 8 vCPUs (AMD EPYC).", "the free atom in r²SCAN, in our DFT code (1 atoms): 24 s on 8 vCPUs (AMD EPYC).", "the free atom in r²SCAN+rVV10, in our DFT code (1 atoms): 30 s on 8 vCPUs (AMD EPYC).", "the free atom in PBEsol, in our DFT code (1 atoms): 10 s on 8 vCPUs (AMD EPYC).", "the free atom in HSE06, in our DFT code (1 atoms): 23 s on 8 vCPUs (AMD EPYC).", "the free atom in DD-PBE0, in our DFT code (1 atoms): 44 s on 8 vCPUs (AMD EPYC).", "the guest's own crystal, relaxed in r²SCAN, in our DFT code (1 atoms): 10 s on 8 vCPUs (AMD EPYC).", "the guest's own crystal, relaxed in r²SCAN+rVV10, in our DFT code (1 atoms): 10 s on 8 vCPUs (AMD EPYC).", "the guest's own crystal, relaxed in PBEsol, in our DFT code (1 atoms): 8 s on 8 vCPUs (AMD EPYC)."]}